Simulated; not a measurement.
{"formula": "Nb2Co2Ir", "space_group": "P4/mbm", "property": "a calculation that gave no result", "of": {"calculation": "the spins' linear response", "settings": {"transition": "Néel", "functional": "r2SCAN"}}, "method": {"name": "the spins' linear response, for the crystal as relaxed in r²SCAN", "program": "dft"}, "notes": ["The remaining notes are on the crystal's structure and ground state.", "r²SCAN puts the magnetic metals Cr, Fe and Co too low in energy beside many of their compounds, so one that has been made can seem unstable, most of all where that element is among its competing phases.", "r²SCAN can give a metal moments that are too large, or that the real one lacks, and can choose the wrong order."], "structure": {"cell": {"a": 6.762, "c": 3.086}, "sites": [["Nb", "4g", 0.1823, 0.6823, 0], ["Co", "4h", 0.3805, 0.8805, 0.5], ["Ir", "2b", 0, 0, 0.5]], "relaxed_in": "r²SCAN", "starting_structure": "a calculated one from the Alexandria database"}, "ground_state": {"method": "r²SCAN", "program": "dft", "energy_above_hull_meV_per_atom": 54, "magnetic_order": "antiferromagnetic"}, "notes_on_the_results": {"notes": ["The calculation in r²SCAN gave no ordering temperature. The response couldn't be completed, as happens where a moment dies on the finer mesh or the state is unstable, so there are no values."]}, "run_times": {"this_calculation": ["r²SCAN single point (10 atoms, 108 k-points, spin-polarised, light settings): 10 s on 4 vCPUs (AMD EPYC).", "r²SCAN single point with exchange couplings, stopped by an error (10 atoms, 768 k-points, spin-polarised): 3.5 min on 16 vCPUs (AMD EPYC).", "Together these used 57 vCPU-minutes."]}}